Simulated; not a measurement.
{"formula": "Sc2Co2Zn15", "space_group": "R-3m", "property": "electric field gradients and quadrupole couplings", "method": {"name": "r²SCAN", "program": "dft", "known_error": "In our tests on 74 crystals, none a known magnet or with a U, 83 quadrupole couplings lay typically 10% from the measured ones, but small ones can be far off, and in four salts with nearly degenerate d orbitals Fe's Mössbauer splittings were mostly 1.6 to 3 times too large."}, "notes": ["The gradients are for atoms at rest. Vzz is the tensor's principal value of largest size. A coupling is the size of eQVzz/h, for the isotope's tabulated quadrupole moment Q (Stone, IAEA, INDC(NDS)-0833, 2021). A site's number counts its element's sites in the structure's order.", "The remaining notes are on the crystal's structure and ground state.", "r²SCAN puts the magnetic metals Cr, Fe and Co too low in energy beside many of their compounds, so one that has been made can seem unstable, most of all where that element is among its competing phases.", "r²SCAN can give a metal moments that are too large, or that the real one lacks, and can choose the wrong order."], "caution": "Some of these results are doubtful; see the notes after them.", "values": {"sites": {"Sc": {"Vzz_1e21_V_per_m2": -0.33, "asymmetry": 0.05, "Vzz_axis": "towards a neighbouring Co", "isotope": "45Sc", "quadrupole_coupling_size_MHz": 1.75, "highest_NQR_line_MHz": 0.375}, "Co": {"Vzz_1e21_V_per_m2": 1.27, "asymmetry": 0.3, "isotope": "59Co", "quadrupole_coupling_size_MHz": 12.9, "highest_NQR_line_MHz": 2.73}, "Zn1": {"Vzz_1e21_V_per_m2": -2.22, "asymmetry": 0.7, "isotope": "67Zn", "quadrupole_coupling_size_MHz": 6.55, "highest_NQR_line_MHz": 1.82}, "Zn2": {"Vzz_1e21_V_per_m2": 1.69, "asymmetry": 0.6, "isotope": "67Zn", "quadrupole_coupling_size_MHz": 4.99, "highest_NQR_line_MHz": 1.41}, "Zn3": {"Vzz_1e21_V_per_m2": 2.14, "asymmetry": 0.07, "isotope": "67Zn", "quadrupole_coupling_size_MHz": 6.33, "highest_NQR_line_MHz": 1.9}}}, "structure": {"cell": {"a": 8.671, "c": 12.7}, "sites": [["Sc", "6c", 0, 0, 0.3255], ["Co", "6c", 0, 0, 0.0954], ["Zn", "9d", 0.5, 0, 0.5], ["Zn", "18f", 0.2894, 0, 0], ["Zn", "18h", 0.1688, 0.8312, 0.1847]], "relaxed_in": "r²SCAN", "starting_structure": "a guess, made by putting other elements into a known structure and scaling its cell"}, "ground_state": {"method": "r²SCAN", "program": "dft", "energy_above_hull_meV_per_atom": 46, "magnetic_order": "antiferromagnetic"}, "notes_on_the_results": {"notes": ["At Co, Zn1, Zn2 and Zn3, a coarser mesh of k-points may change the gradient by up to a quarter, or by 0.04 × 10²¹ V/m² where it is small.", "The gradients are those of the magnetic state, whose order, uneven filling of the orbitals or slight distortion can give a site a gradient or an asymmetry that the structure's symmetry forbids. Where it makes a site's atoms differ, the largest is given. Vzz runs from −2.22 to −2.12 at Zn1 and from +1.49 to +1.69 at Zn2. An NQR line leaves out the hyperfine field of that order, which would split it.", "The remaining notes are on the crystal's structure and ground state.", "In its magnetic order, a distortion shifts atoms by up to 0.01 Å, which is averaged out in the structure that is given."]}, "run_times": {"this_property": ["r²SCAN single point with electric field gradients, 2 runs (38 atoms, spin-polarised): 2.4 min (120 k-points) and 3.6 min (192 k-points) on 16 vCPUs (Intel Xeon)."]}}